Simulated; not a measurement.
{"formula": "Na3Mg2UTe6", "space_group": "C2/m", "property": "magnetic ground state among collinear orders", "method": {"name": "r²SCAN+rVV10", "program": "dft", "known_error": "On compounds of Ce, Yb and the actinides in our tests, it told rightly whether a magnet has a net moment or is an antiferromagnet in 29 of 41, and gave moments to 30 of 43 that have no magnetic order. Its competing phases and elements may have used any of our builds. Put on one zero, their energies agreed within 0.13 meV per atom in nine of ten, but about one magnetic run in fifty ended in another state."}, "notes": ["The moments are spins alone, and a site's is that within a sphere whose radius is about 0.4 of its atom's shortest bond.", "A label such as Te1 counts that element's sites, in the structure's order.", "The values with spin–orbit coupling rest on a further run, with no atom moved and the spins started along c. All the others leave it out. A small change in an actinide's spin doesn't show that the coupling matters little.", "A partly filled 5f shell has several states in r²SCAN, and a calculation can end in one that is up to 0.1 eV per atom above the lowest, with another gap and another ranking of the magnetic orders.", "The moments on uranium are the spins alone, without the orbital moment, which opposes the spin and is usually as large or larger. The real moments on uranium, and their order, may be quite different, or they may vanish.", "With moments on an open 5f shell, the gap in r²SCAN+rVV10 was typically one to two thirds of HSE06's in our tests, both without spin–orbit coupling, which may narrow them."], "caution": "Some of these results are doubtful; see the notes after them.", "structure": {"cell": {"a": 7.417, "b": 12.836, "c": 7.817, "beta": 108.43}, "sites": [["Na", "2a", 0, 0, 0], ["Na", "4g", 0, 0.3355, 0], ["Mg", "4h", 0, 0.1671, 0.5], ["U", "2d", 0, 0.5, 0.5], ["Te", "4i", 0.2402, 0, 0.7257], ["Te", "8j", 0.243, 0.3326, 0.7277]], "relaxed_in": "r²SCAN+rVV10", "starting_structure": "a calculated one from the Alexandria database"}, "values": {"magnetic_order": "antiferromagnetic", "kind_of_order_is_decided_in_this_method": true, "net_moment_μB_per_formula_unit": 0.0, "site_moments_μB": {"U": [1.71, -1.71], "Te1": [0.07, -0.07], "Te2": [0.07, -0.07]}, "with_spin_orbit": {"sizes_of_spin_moments_μB": {"U": 1.53}}, "without_it_on_the_same_k_points": {"sizes_of_spin_moments_μB": {"U": 1.71}}, "list_of_orders": [{"order": "the ground state's order (spins opposed in 2/3 of the U–U pairs at 7.41 Å and none at 7.82 Å)", "energy_meV_per_magnetic_atom": -15.3}, {"order": "spins opposed in 2/3 of the U–U pairs at 7.41 Å and all at 7.82 Å", "energy_meV_per_magnetic_atom": -14.9}, {"order": "spins opposed in none of the U–U pairs at 7.41 Å and all at 7.82 Å", "energy_meV_per_magnetic_atom": -5.8}, {"order": "parallel spins", "energy_meV_per_magnetic_atom": 0}]}, "ground_state": {"method": "r²SCAN+rVV10", "program": "dft", "energy_above_hull_meV_per_atom": 11}, "notes_on_the_results": {"notes": ["By their coarse meshes of k-points, the list's energies can be several meV off.", "Spins are opposed in 2/3 of the U–U pairs at 7.41 Å and in none at 7.82 Å. The spins form alternating (110) layers, 6.2 Å apart. With its spins parallel, the net moment is 1.00 μB per formula unit, which counts the spin outside the spheres too.", "This is the lowest state found from seven collinear starts. The list's distances and energies, per U, are from rougher runs with fewer k-points, on the structure relaxed from parallel spins. With the full k-points, and relaxed only where that promised a gain, this state lies 14.5 meV per U below parallel spins. Relaxing this order promised next to no gain, so its structure is the one to which the parallel start relaxed. The list leaves out the state without moments, which lies at +750."]}}